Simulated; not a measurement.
{"formula": "Y15Si9C", "space_group": "P6_3mc", "property": "magnetic ground state among collinear orders", "method": {"name": "r²SCAN", "program": "dft", "known_error": "On metals with no moment on V to Ni or in an f shell in our tests, it told rightly whether a magnet has a net moment or is an antiferromagnet in 4 of 7, gave moments to 7 of 18 that have no magnetic order, and made weak magnets' moments several times too large. Its competing phases and elements may have used one too. Put on one zero, their energies agreed within 0.13 meV per atom in nine of ten, but about one magnetic run in fifty ended in another state."}, "notes": ["The moments are spins alone, and a site's is that within a sphere whose radius is about 0.4 of its atom's shortest bond.", "A label such as Y4 counts that element's sites, in the structure's order.", "The polarisation is averaged over about 0.1 eV.", "This is the lowest state found from nine collinear starts."], "caution": "Some of these results are doubtful; see the notes after them.", "structure": {"cell": {"a": 14.595, "c": 6.49}, "sites": [["Y", "6c", 0.0808, 0.9192, 0], ["Y", "6c", 0.2543, 0.7457, 0.45], ["Y", "6c", 0.4127, 0.5873, 0.0121], ["Y", "12d", 0.0146, 0.3406, 0.736], ["Si", "6c", 0.1321, 0.8679, 0.4661], ["Si", "6c", 0.1991, 0.8009, 0.0168], ["Si", "6c", 0.4666, 0.5334, 0.4737], ["C", "2b", "1/3", "2/3", 0.2323]], "relaxed_in": "r²SCAN", "starting_structure": "a calculated one from the Materials Cloud three-dimensional crystals database, as copied in the data set Massive Atomic Diversity"}, "values": {"magnetic_order": "ferromagnetic", "kind_of_order_is_decided_in_this_method": false, "net_moment_μB_per_formula_unit": 0.81, "magnetisation_T": 0.016, "site_moments_μB": {"Y4": 0.04}, "spin_polarisation_at_fermi_level_percent": 3}, "ground_state": {"method": "r²SCAN", "program": "dft", "energy_above_hull_meV_per_atom": 0}, "notes_on_the_results": {"notes": ["Its moments are too faint for the states to be ranked, so the kind of order isn't decided.", "DFT often gives a metal weak moments that the real one lacks, so this one's may not be real."]}}